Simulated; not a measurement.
{"formula": "Mg(H2SO4)2(HSO4)2", "space_group": "P2_1/c", "property": "spin–orbit splittings at the band edges", "method": {"name": "r²SCAN with spin–orbit coupling", "program": "dft", "known_error": "In our tests on 11 semiconductors with no atom heavier than tellurium, r²SCAN's split-off energies were typically 5% under the measured ones (in Carrier and Wei, arXiv:cond-mat/0403409), while its gaps are usually too narrow, and its spin splittings have had only one test against measurement (Sakano et al., arXiv:1205.3005)."}, "notes": ["The bands, and so the gap, were made self-consistent with spin–orbit coupling, with no atom moved.", "The crystal has an inversion, which with time reversal keeps every level twofold, so no band's spins are split.", "The remaining notes are on the crystal's structure and ground state.", "The gap in r²SCAN+rVV10 is typically 20 to 30% too narrow, by our tests."], "structure": {"cell": {"a": 5.054, "b": 15.199, "c": 7.693, "beta": 104.6}, "sites": [["Mg", "2a", 0, 0, 0], ["H", "4e", 0.1727, 0.2316, 0.7982], ["H", "4e", 0.2797, 0.5246, 0.09], ["H", "4e", 0.4403, 0.7385, 0.8597], ["S", "4e", 0.1344, 0.6664, 0.2485], ["S", "4e", 0.4195, 0.085, 0.7593], ["O", "4e", 0.0219, 0.1075, 0.1697], ["O", "4e", 0.0531, 0.2354, 0.3649], ["O", "4e", 0.2891, 0.6286, 0.1337], ["O", "4e", 0.2881, 0.0578, 0.8976], ["O", "4e", 0.2742, 0.0412, 0.5786], ["O", "4e", 0.2922, 0.5623, 0.6989], ["O", "4e", 0.3228, 0.7167, 0.4044], ["O", "4e", 0.3745, 0.1794, 0.7185]], "relaxed_in": "r²SCAN+rVV10", "starting_structure": "a measured one from the Crystallography Open Database"}, "values": {"r²SCAN_gap_without_the_coupling_eV": 7.04, "r²SCAN_gap_with_the_coupling_eV": 7.04, "valence_top_at": "Γ", "conduction_bottom_at": "Γ", "valence_spin_splitting_meV": 0, "valence_spin_splitting_coefficient_α_eV_Å": 0, "conduction_spin_splitting_meV": 0, "conduction_spin_splitting_coefficient_α_eV_Å": 0}, "ground_state": {"method": "r²SCAN+rVV10", "program": "dft", "energy_above_hull_meV_per_atom": 0, "magnetic_order": "none"}, "notes_on_the_results": {"notes": ["Without the coupling, neither edge is a threefold level that lies clear of the other bands, so no split-off energy is given."]}, "run_times": {"this_property": ["r²SCAN single point, 2 runs (54 atoms): 12 s (20 k-points) and 18 s (72 k-points) on 16 vCPUs (AMD EPYC).", "r²SCAN single point with band energies, 2 runs (54 atoms, 20 k-points): 8 s (bands at 15 k-points) and 23 s (bands at 55 k-points) on 16 vCPUs (AMD EPYC).", "r²SCAN+SOC single point with band energies (54 atoms, 20 k-points, with a search for the band edges over many further k-points): 40 s on 16 vCPUs (AMD EPYC).", "Together these used 27 vCPU-minutes."]}}